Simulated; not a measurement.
{"formula": "Cs2KUCl6", "space_group": "Fm-3m", "property": "effective masses", "method": {"name": "r²SCAN+U without spin–orbit coupling or phonons, as the bare bands' conductivity masses, averaged over each edge's carriers at 300 K", "program": "The DFT code and BoltzTraP2 26.3.1"}, "notes": ["The distance to the next band is the least at one k-point, among the states within 0.1 eV of the edge.", "A density-of-states mass is that of one band with both spins which would hold as many carriers.", "The moments are held in their order, which a real crystal may have lost at 300 K. Another order, even of nearly the same energy, can halve or double a heavy mass.", "Values are capped at 50 mₑ. A heavier mass is only rough, and the interpolation's noise can make it far too light.", "These masses can depend strongly on the U, and with the same U two codes differed by a quarter in one of our tests. Real carriers in such a crystal may hop as small polarons, which are left out.", "In reality an actinide's 5f bands are much changed by spin–orbit coupling and by correlation, which are left out, so the figures for any edge that is made of them are only a rough guide.", "The remaining notes are on the crystal's structure and ground state.", "The ground state's moments on uranium are the spins alone, without the orbital moments that spin–orbit coupling brings. The real moments on uranium, and their order, may be quite different, or they may vanish.", "In our tests on UO₂, CeO₂ and CeF₃, the gap in r²SCAN+U was about 1 to 3 eV too narrow (against the measured gaps in Chen and Kaltsoyannis, J. Phys. Chem. C 126, 11426, 2022; Lukens et al., Chemical Science, 2023; and Itoh et al., Journal of Luminescence, 2009).", "With spin–orbit coupling a gap in r²SCAN+U is usually too narrow, so it needn't be nearer the real one than the gap without.", "r²SCAN+U can choose the wrong magnetic order, or give one to a crystal that really has none."], "caution": "Some of these results are doubtful; see the notes after them.", "values": {"electron_mass_mₑ": 0.46, "electron_density_of_states_mass_mₑ": 0.32, "effective_density_of_conduction_states_at_300_K_per_cm3": 4.6e+18, "conduction_bottom_at": "Γ", "distance_to_the_next_conduction_band_of_its_spin_eV": 0.19, "distance_to_the_conduction_bottom_of_the_other_spin_eV": 0.04, "hole_mass_mₑ": "over 50", "hole_density_of_states_mass_mₑ": 26, "effective_density_of_valence_states_at_300_K_per_cm3": 3.4e+21, "valence_top_at": "L", "distance_to_the_next_valence_band_of_its_spin_eV": 0.0, "distance_to_the_valence_top_of_the_other_spin_eV": "over 3"}, "structure": {"cell": {"a": 11.435}, "sites": [["Cs", "8c", 0.25, 0.25, 0.25], ["K", "4a", 0, 0, 0], ["U", "4b", 0.5, 0.5, 0.5], ["Cl", "24e", 0.2598, 0, 0]], "relaxed_in": "r²SCAN+U (U = 1 eV on uranium)", "starting_structure": "a calculated one from the Alexandria database"}, "ground_state": {"method": "r²SCAN+U", "program": "dft", "energy_above_hull_meV_per_atom": 21, "magnetic_order": "ferromagnetic", "kind_of_order_is_decided_in_this_method": false}, "notes_on_the_results": {"notes": ["Holes, whose edge lies at L: 250 mₑ in all directions. Their density-of-states mass, that of one band with both spins which would hold as many carriers as all their valleys do, is 26.5 mₑ. At the edge's own wavevector, the next band of its spin lies 0.04 eV lower. Among the states within 0.1 eV of the edge, that vertical distance falls to zero. The other spin's edge lies about 3.51 eV lower.", "A check of the slopes at some points suggests that the interpolation makes the holes about 8% too heavy.", "The remaining notes are on the crystal's structure and ground state.", "The magnetic order is undecided, since the lowest states are too close to rank with confidence. The spins lie 8.1 Å or more apart and hardly couple, so they would be paramagnetic at all but the lowest temperatures."], "on_the_method": {"known_error": "We have no test on magnets or on bands as narrow as its holes', whose masses depend strongly on the functional and the U, and whose real carriers often hop as small polarons."}}, "run_times": {"this_property": ["r²SCAN+U single point with band energies, 2 runs (10 atoms, 128 k-points, bands at 10 k-points, spin-polarised): 23 to 31 s each on 4 vCPUs.", "r²SCAN+U single point with band energies, 4 runs (10 atoms, 128 k-points, spin-polarised): from 11 s (bands at 21 k-points) to 87 s (bands at 320 k-points) on 16 vCPUs (Intel Xeon), summing to 3.4 min.", "BoltzTraP2, band interpolation and Boltzmann transport (10 atoms, 11 bands, 51 irreducible k-points): 6 s on 4 vCPUs (AMD EPYC).", "Together these used 58 vCPU-minutes."]}}